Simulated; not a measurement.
{"formula": "Ca2(PO4)Cl", "space_group": "Pbcm", "property": "Seebeck coefficient against doping and temperature", "of": {"carriers": "holes"}, "method": {"name": "Boltzmann equation at a constant relaxation time, on r²SCAN's bands with spin–orbit coupling", "program": "The DFT code and BoltzTraP2 26.3.1", "known_error": "In our only tests with gaps over 1 eV in r²SCAN, on three oxides and TiCoSb, whose gaps reach 2.2 eV, it fell short of all 14 measured coefficients, typically by a third. Our checks add no k-points between the lines that a note describes, so a value can occasionally be off by several times what they show, above all where many bands cross near an edge, as in a supercell."}, "notes": ["Each mass is that of one parabolic band with as many holes and the same conductivity or Seebeck coefficient.", "While one sign of carrier conducts, the coefficient depends on how the relaxation time changes with energy, and not on its length. The second set of values has scattering in proportion to the density of states, which in doped crystals missed measurements by more, nearly always falling short, and sometimes had the wrong sign.", "Doping only moves the Fermi level in the static crystal's bands, which is crude at 10²¹ per cm³. Phonon drag and polarons are left out, and whether the crystal can be so doped or so heated isn't calculated.", "The remaining notes are on the crystal's structure and ground state.", "The gap in r²SCAN is typically 20 to 30% too narrow, by our tests."], "caution": "Some of these results are doubtful; see the notes after them.", "structure": {"cell": {"a": 6.169, "b": 6.984, "c": 10.798}, "sites": [["Ca", "4c", 0.1323, 0.25, 0], ["Ca", "4d", 0.37, 0.5286, 0.25], ["P", "4c", 0.6358, 0.25, 0], ["O", "8e", 0.217, 0.576, 0.0231], ["O", "8e", 0.4878, 0.2284, 0.6151], ["Cl", "4d", 0.0124, 0.2878, 0.25]], "relaxed_in": "r²SCAN", "starting_structure": "a measured one from the Crystallography Open Database"}, "values": {"net_doping_per_cm3": [1e+18, 1e+19, 1e+20, 1e+21], "seebeck_coefficient_microvolt_per_K": {"300 K": [676, 478, 284, 107], "600 K": [750, 552, 354, 160], "900 K": [784, 586, 388, 190]}, "seebeck_coefficient_with_scattering_by_density_of_states_microvolt_per_K": {"300 K": [616, 419, 229, 84], "600 K": [713, 514, 318, 134], "900 K": [753, 555, 357, 162]}, "seebeck_coefficient_by_axis_microvolt_per_K": {"a": {"300 K": [627, 430, 238, 115], "600 K": [785, 587, 393, 229], "900 K": [849, 650, 453, 262]}, "b": {"300 K": [682, 484, 289, 110], "600 K": [751, 553, 355, 159], "900 K": [782, 583, 385, 186]}, "c": {"300 K": [641, 443, 247, null], "600 K": [714, 516, 319, 133], "900 K": [778, 580, 383, 199]}}, "conductivity_over_relaxation_time_1e18_per_ohm_m_s": {"300 K": [0.013, 0.13, 1.2, 11], "600 K": [0.011, 0.11, 1.0, 9.7], "900 K": [0.0088, 0.088, 0.87, 8.0]}, "conductivity_over_relaxation_time_by_axis_1e18_per_ohm_m_s": {"a": {"300 K": [0.0015, 0.015, 0.14, 0.84], "600 K": [0.0011, 0.011, 0.11, 1.1], "900 K": [0.0012, 0.012, 0.12, 1.3]}, "b": {"300 K": [0.033, 0.33, 3.3, 31], "600 K": [0.029, 0.29, 2.8, 26], "900 K": [0.024, 0.24, 2.3, 22]}, "c": {"300 K": [0.0033, 0.032, 0.31, null], "600 K": [0.002, 0.02, 0.2, 1.5], "900 K": [0.0015, 0.015, 0.15, 1.3]}}, "fermi_level_below_the_valence_band_top_eV": {"300 K": [-0.14, -0.08, -0.01, 0.08], "600 K": [-0.33, -0.21, -0.09, 0.05], "900 K": [-0.55, -0.37, -0.19, 0.01]}, "conductivity_mass_in_electron_masses": {"300 K": [2.2, 2.3, 2.3, 2.5], "600 K": [2.7, 2.7, 2.7, 2.9], "900 K": [3.2, 3.2, 3.2, 3.5]}, "seebeck_mass_in_electron_masses": {"300 K": [4.1, 4.1, 4.1, 3.9], "600 K": [3.7, 3.6, 3.6, 3.4], "900 K": [3.2, 3.2, 3.2, 2.9]}, "highest_power_factor_over_relaxation_time_1e10_W_per_m_K2_s": {"300 K": 15, "600 K": 25, "900 K": 29}, "doping_at_that_power_factor_per_cm3": {"300 K": 5e+20, "600 K": 8e+20, "900 K": 1e+21}, "seebeck_coefficient_at_that_power_factor_microvolt_per_K": {"300 K": 157, "600 K": 176, "900 K": 190}, "gap_of_these_bands_eV": 6.12}, "ground_state": {"method": "r²SCAN", "program": "dft", "energy_above_hull_meV_per_atom": 0, "magnetic_order": "none"}, "notes_on_the_results": {"notes": ["The bands have a gap of 6.12 eV, against a gap of 6.12 eV without spin–orbit coupling.", "Within 0.3 eV of their top, the valence bands have maxima at the zone-boundary point k = (0.5, 0, 0) (one valley), at the zone-boundary point k = (0.5, 0, 0.5) (one valley, 0.05 eV lower), at the zone-boundary point k = (0.5, 0, 0) (one valley, 0.13 eV lower) and at the zone-boundary point k = (0.5, 0, 0.5) (one valley, 0.20 eV lower). Here k is in the reciprocal axes of the conventional cell. Valleys with a barrier of under 15 meV between them count as one. Where two bands cross, the interpolation can make the crossing look like a valley.", "The sums count the calculated bands' states within 1.2 eV of the band edges, with BoltzTraP2's limit on the Fermi function's argument (fd._FD_XMAX) set to 60. For the second set, our script finds the mean squared velocity at each energy in bins of 0.005 meV, on up to eight randomly shifted k-meshes.", "BoltzTraP2 interpolated the bands from 213 k-points that symmetry leaves distinct, and misses further points near the edges by about 1 meV. The crystal's lattice planes lie up to 10.8 Å apart, so each k-point near a band edge was put on a line of 12 across the zone, at right angles to those planes. As a check, the sums were repeated with lines of half as many, and with a Fourier series that is smoother from one line to the next, each time with other random shifts. That changes the given tables of Seebeck coefficients and conductivities by 5% or less, with a coefficient's size taken as at least 86 μV/K and at most 500. Any that it changes by over 5%, or doesn't give, is null, as is an axis's coefficient wherever its conductivity is. So is any mass or power factor that rests on one, or itself changes by over 10%, or whose best doping isn't settled.", "The values without an axis are for grains of all orientations side by side. It can conduct under 5% as well along a as it does at best, so the coefficient there is of little use.", "The highest power factor is sought among the dopings of 10¹⁷ to 10²¹ per cm³ that give the coefficient the carriers' own sign, and leave the Fermi level within 0.5 eV of the gap. At 900 K it is still rising at one of those limits."]}, "run_times": {"this_property": ["r²SCAN+SOC single point with band energies, 3 runs (32 atoms, 24 k-points): from 29 s (bands at 23 k-points) to 81 s (bands at 73 k-points) on 16 vCPUs (AMD EPYC), summing to 2.6 min.", "r²SCAN+SOC single point with band energies (32 atoms, 24 k-points, bands at 127 k-points): 3.4 min on 16 vCPUs (Intel Xeon).", "BoltzTraP2, band interpolation and Boltzmann transport, 3 runs (32 atoms, 26 bands): from 23 s (213 irreducible k-points) to 24 s (141 irreducible k-points) on 4 vCPUs (AMD EPYC), summing to 71 s.", "BoltzTraP2, band interpolation and search for valleys (32 atoms, 26 bands, 92 irreducible k-points): 2 s on 4 vCPUs (Intel Xeon).", "Together these used 1.7 vCPU-hours."]}}